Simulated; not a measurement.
{"formula": "BaIrZnIn2", "space_group": "P4/mmm", "property": "Bader charges", "method": {"name": "r²SCAN, with Bader's analysis of the density", "program": "our DFT code", "known_error": "In our tests on over 100 crystals, our DFT code's and VASP's mean charges of an element differed by 0.01 e in the median, and by about 0.3 e at most, in perchlorates, where our DFT code's match a calculation with all the electrons."}, "notes": ["A Bader charge is not an oxidation state: in a salt it's usually smaller, and in an alloy it also counts how the atoms share the space.", "Our own script averages the atoms' charges, and gives any maximum of the density on a bond between two like atoms of a non-metal or metalloid to those atoms.", "Electrons between the atoms, as in an electride, count as an atom's unless the density has a maximum there.", "The values leave out spin–orbit coupling."], "caution": "The crystal's structure or ground state is in some doubt; see the notes after the results.", "values": {"mean_charges_e": {"Ba": 1.12, "Ir": -1.39, "Zn": 0.1, "In": 0.09}, "mean_basin_volumes_Å3": {"Ba": 29.9, "Ir": 26.6, "Zn": 21.1, "In": 27.3}}, "structure": {"cell": {"a": 5.152, "c": 4.98}, "sites": [["Ba", "1a", 0, 0, 0], ["Ir", "1d", 0.5, 0.5, 0.5], ["Zn", "1c", 0.5, 0.5, 0], ["In", "2e", 0, 0.5, 0.5]], "relaxed_in": "r²SCAN", "starting_structure": "a calculated one from the Alexandria database"}, "ground_state": {"method": "r²SCAN", "program": "our DFT code", "energy_above_hull_meV_per_atom": 63, "magnetic_order": "ferromagnetic", "kind_of_order_is_decided_in_this_method": false}, "notes_on_the_results": {"notes": ["The remaining notes are on the crystal's structure and ground state.", "The magnetic order is undecided, since the lowest states are too close to rank with confidence. DFT often gives a metal weak moments that the real one lacks, so this one's may not be real."]}, "run_times": {"this_property": ["Our DFT code, r²SCAN single point with Bader charges (5 atoms, 640 k-points, spin-polarised): 40 s on 4 vCPUs (AMD EPYC)."]}}